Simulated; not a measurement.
{"formula": "MgPdTeO6", "space_group": "P-31c", "property": "Seebeck coefficient against doping and temperature", "of": {"carriers": "holes"}, "method": {"name": "Boltzmann equation at a constant relaxation time, on HSE06's bands with spin–orbit coupling, as our own script fitted them to its levels and r²SCAN's", "program": "The DFT code and BoltzTraP2 26.3.1", "known_error": "In our only tests with gaps over 1 eV in r²SCAN, on three oxides and TiCoSb, whose gaps reach 2.2 eV, it fell short of all 14 measured coefficients, typically by a third. Our checks add no k-points between the lines that a note describes, so a value can occasionally be off by several times what they show, above all where many bands cross near an edge, as in a supercell."}, "notes": ["Each mass is that of one parabolic band with as many holes and the same conductivity or Seebeck coefficient.", "The values without an axis are for grains of all orientations side by side.", "While one sign of carrier conducts, the coefficient depends on how the relaxation time changes with energy, and not on its length. The second set of values has scattering in proportion to the density of states, which in doped crystals missed measurements by more, nearly always falling short, and sometimes had the wrong sign.", "Doping only moves the Fermi level in the static crystal's bands, which is crude at 10²¹ per cm³. Phonon drag and polarons are left out, and whether the crystal can be so doped or so heated isn't calculated.", "The remaining notes are on the crystal's structure and ground state.", "In our tests on compounds of Rh, Ir, Pd, Pt or Au with oxygen or a halogen, the gap in r²SCAN was typically 30 to 50% narrower than HSE06's, which may itself be too wide."], "caution": "Some of these results are doubtful; see the notes after them.", "structure": {"cell": {"a": 5.081, "c": 9.034}, "sites": [["Mg", "2b", 0, 0, 0], ["Pd", "2c", "1/3", "2/3", 0.25], ["Te", "2d", "2/3", "1/3", 0.25], ["O", "12i", 0.0089, 0.3551, 0.6326]], "relaxed_in": "r²SCAN", "starting_structure": "a calculated one from the Alexandria database"}, "values": {"net_doping_per_cm3": [1e+18, 1e+19, 1e+20, 1e+21], "seebeck_coefficient_microvolt_per_K": {"300 K": [780, 582, 384, 188], "600 K": [830, 632, 433, 234], "900 K": [854, 656, 457, 258]}, "seebeck_coefficient_with_scattering_by_density_of_states_microvolt_per_K": {"300 K": [766, 568, 369, 174], "600 K": [819, 621, 422, 223], "900 K": [845, 647, 448, 249]}, "seebeck_coefficient_by_axis_microvolt_per_K": {"a": {"300 K": [784, 586, 388, 192], "600 K": [836, 637, 439, 239], "900 K": [858, 659, 460, 260]}, "c": {"300 K": [777, 578, 380, 185], "600 K": [825, 627, 428, 228], "900 K": [851, 653, 454, 255]}}, "conductivity_over_relaxation_time_1e18_per_ohm_m_s": {"300 K": [0.0083, 0.083, 0.83, 8.4], "600 K": [0.0078, 0.078, 0.77, 7.6], "900 K": [0.0068, 0.068, 0.67, 6.6]}, "conductivity_over_relaxation_time_by_axis_1e18_per_ohm_m_s": {"a": {"300 K": [0.0057, 0.057, 0.57, 5.8], "600 K": [0.0055, 0.055, 0.55, 5.5], "900 K": [0.0049, 0.049, 0.49, 4.8]}, "c": {"300 K": [0.014, 0.14, 1.4, 13], "600 K": [0.012, 0.12, 1.2, 12], "900 K": [0.01, 0.1, 1.0, 10]}}, "fermi_level_below_the_valence_band_top_eV": {"300 K": [-0.18, -0.12, -0.06, 0.01], "600 K": [-0.4, -0.28, -0.16, -0.03], "900 K": [-0.64, -0.46, -0.28, -0.09]}, "conductivity_mass_in_electron_masses": {"300 K": [3.4, 3.4, 3.4, 3.4], "600 K": [3.6, 3.6, 3.6, 3.7], "900 K": [4.2, 4.2, 4.2, 4.3]}, "seebeck_mass_in_electron_masses": {"300 K": [9.2, 9.2, 9.2, 8.7], "600 K": [6.8, 6.8, 6.7, 6.4], "900 K": [5.5, 5.4, 5.4, 5.2]}, "highest_power_factor_over_relaxation_time_1e10_W_per_m_K2_s": {"300 K": 30, "600 K": 42, "900 K": 44}, "doping_at_that_power_factor_per_cm3": {"300 K": 1e+21, "600 K": 1e+21, "900 K": 1e+21}, "seebeck_coefficient_at_that_power_factor_microvolt_per_K": {"300 K": 188, "600 K": 234, "900 K": 258}, "gap_of_these_bands_eV": 3.45}, "ground_state": {"method": "r²SCAN", "program": "dft", "energy_above_hull_meV_per_atom": 0, "magnetic_order": "none"}, "notes_on_the_results": {"notes": ["The bands are r²SCAN's, corrected by a fit to HSE06's own levels at 38 k-points. Near the edges the fit misses a point that is left out of it by about 4 meV, on average.", "The bands have a gap of 3.45 eV, against a gap of 2.09 eV in r²SCAN with spin–orbit coupling.", "Within 0.3 eV of their top, the valence bands have maxima at a point near k = (0.58, −0.17, 0.4) (2 valleys), at a point near k = (0.67, −0.33, 0.35) (2 valleys, 0.04 eV lower) and at a point near k = (0.44, 0.12, 0.06) (6 valleys, 0.26 eV lower). Here k is in the reciprocal axes of the conventional cell. Valleys with a barrier of under 15 meV between them count as one. Where two bands cross, the interpolation can make the crossing look like a valley.", "The sums count the calculated bands' states within 1.2 eV of the band edges, with BoltzTraP2's limit on the Fermi function's argument (fd._FD_XMAX) set to 60. For the second set, our script finds the mean squared velocity at each energy in bins of 0.005 meV, on up to eight randomly shifted k-meshes.", "BoltzTraP2 interpolated the bands from 351 k-points that symmetry leaves distinct, and misses further points near the edges by about 1 meV. The crystal's lattice planes lie up to 9.0 Å apart, so each k-point near a band edge was put on a line of 16 across the zone, at right angles to those planes. As a check, the sums were repeated with lines of half as many, and with a Fourier series that is smoother from one line to the next, each time with other random shifts. That changes the given tables of Seebeck coefficients and conductivities by 3% or less, with a coefficient's size taken as at least 86 μV/K and at most 500.", "The highest power factor is sought among the dopings of 10¹⁷ to 10²¹ per cm³ that give the coefficient the carriers' own sign, and leave the Fermi level within 0.5 eV of the gap. At 300, 600 and 900 K it is still rising at one of those limits."]}, "run_times": {"this_property": ["r²SCAN+SOC single point with band energies, 5 runs (18 atoms, 48 k-points): from 7 s (bands at 6 k-points) to 29 s (bands at 76 k-points) on 16 vCPUs (AMD EPYC), summing to 89 s.", "Gaussian-process model of a hybrid's correction to the bands, 3 runs: 2 s each on 4 vCPUs (AMD EPYC), summing to 6 s.", "HSE06+SOC single point with band energies, 4 runs (18 atoms, 32 k-points, light settings): from 90 s to 1.7 min (both of those: bands at 9 k-points) on 32 vCPUs (AMD EPYC), summing to 6.5 min.", "r²SCAN+SOC single point with band energies, 3 runs (18 atoms, 48 k-points, bands at 67 k-points): 22 to 46 s each on 16 vCPUs (Intel Xeon), summing to 91 s.", "BoltzTraP2, band interpolation and Boltzmann transport, 3 runs (18 atoms, 14 bands): from 18 s (179 irreducible k-points) to 26 s (351 irreducible k-points) on 4 vCPUs (AMD EPYC), summing to 63 s.", "BoltzTraP2, band interpolation and search for valleys (18 atoms, 14 bands, 156 irreducible k-points): 2 s on 4 vCPUs (AMD EPYC).", "Together these used 4.3 vCPU-hours."]}}